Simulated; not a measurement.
{"formula": "Pt2CuIn", "space_group": "P4/mmm", "property": "shifts of the vibrations at Γ with pressure", "method": {"name": "harmonic modes at Γ, from force constants by perturbation theory in r²SCAN, in cells with 2% less and more volume, with the shape and atoms relaxed", "program": "The DFT code, with our own scripts for the modes and their slopes", "known_error": "In our only test on a metal, Sb, the slope was nearly twice the measured one, while in 14 insulators without moments, half of 62 measured slopes, all under 10 cm⁻¹ per GPa, were met within 0.4."}, "notes": ["A Grüneisen parameter is −d ln ν/d ln V, and a slope is that times the frequency over the bulk modulus, both at zero pressure and 0 K.", "In our tests, two codes' Grüneisen parameters differed by up to 0.15 for lines above 170 cm⁻¹, and mostly by up to 0.4 for those from 90 to 150, and none under 90 was compared. For a line near 90 cm⁻¹ that pressure softens fast, they were −5.9 and −4.4.", "In our tests on 20 non-magnetic metals in r²SCAN, 1.5 times the k-points along each axis changed the highest line's Grüneisen parameter by 3% or less in 18, and by 10 and 14% in the other two.", "The k-points can move a metal's low modes far: in our tests a denser mesh raised one by half in one metal, and made a large imaginary one real in another.", "The values leave out spin–orbit coupling.", "The remaining notes are on the crystal's structure and ground state.", "A real form can lie above another if it is made at high pressure or temperature. DFT can also misrank two forms, as r²SCAN puts rutile above anatase, and hcp Co above bcc."], "caution": "Some of these results are doubtful; see the notes after them.", "values": {"highest_mode_slope_cm-1_per_GPa": 2.6, "highest_mode_gruneisen_parameter": 2.54, "least_gruneisen_parameter_of_modes_from_50_cm-1": 2.54, "modes": [{"frequency_cm-1": 96, "symmetry": "B2u", "allowed_in": "neither Raman nor infrared", "gruneisen_parameter": 2.9, "slope_cm-1_per_GPa": 1.4, "kinetic_energy_and_motion": "Pt 100%"}, {"frequency_cm-1": 101, "symmetry": "Eu", "allowed_in": "infrared", "gruneisen_parameter": 2.7, "slope_cm-1_per_GPa": 1.4, "kinetic_energy_and_motion": "Pt 62%, In 37%"}, {"frequency_cm-1": 131, "symmetry": "A2u", "allowed_in": "infrared", "gruneisen_parameter": 3.4, "slope_cm-1_per_GPa": 2.4, "kinetic_energy_and_motion": "Cu 77%, In 22%"}, {"frequency_cm-1": 137, "symmetry": "Eu", "allowed_in": "infrared", "gruneisen_parameter": 2.8, "slope_cm-1_per_GPa": 2.0, "kinetic_energy_and_motion": "Cu 63%, Pt 30%"}, {"frequency_cm-1": 190, "symmetry": "A2u", "allowed_in": "infrared", "gruneisen_parameter": 2.72, "slope_cm-1_per_GPa": 2.7, "kinetic_energy_and_motion": "In 57%, Pt 30%"}, {"frequency_cm-1": 192, "symmetry": "Eu", "allowed_in": "infrared", "gruneisen_parameter": 2.54, "slope_cm-1_per_GPa": 2.6, "kinetic_energy_and_motion": "Pt 39%, In 36%, Cu 25%"}], "bulk_modulus_GPa": 190, "percent_change_of_axes_for_1_percent_of_volume": {"a": 0.34, "c": 0.33}}, "structure": {"cell": {"a": 4.042, "c": 3.774}, "sites": [["Pt", "2e", 0, 0.5, 0.5], ["Cu", "1a", 0, 0, 0], ["In", "1c", 0.5, 0.5, 0]], "relaxed_in": "r²SCAN", "starting_structure": "a calculated one from the Materials Project"}, "ground_state": {"method": "r²SCAN", "program": "dft", "energy_above_hull_meV_per_atom": 9, "magnetic_order": "none"}, "notes_on_the_results": {"notes": ["If it's really a metal, free electrons largely hide the infrared lines.", "A separate calculation of its harmonic spectrum, by frozen waves, found no imaginary mode at its own wavevectors.", "The remaining notes are on the crystal's structure and ground state.", "The crystal lies 9 meV per atom above another structure of this formula, one from OQMD in space group I4/mmm."]}, "run_times": {"this_property": ["r²SCAN relaxation in a fixed cell, 7 runs (4 atoms, 3,528 k-points, 1 step): 7 to 9 s each on 16 vCPUs (AMD EPYC), summing to 55 s.", "r²SCAN DFPT Γ-point phonons with their ground state, 3 runs (4 atoms, 3,072 k-points): 6.5 to 7.0 min each on 16 vCPUs (AMD EPYC), summing to 20 min.", "Together these used 5.6 vCPU-hours."]}}